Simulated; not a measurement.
{"formula": "K3CaCe2O6", "space_group": "C2/m", "property": "plasma frequency and Fermi velocity", "method": {"name": "r²SCAN+U (U = 1 eV on Ce)", "program": "The DFT code and BoltzTraP2 26.3.1", "known_error": "In our tests on 28 metals, its plasma frequencies missed the measured ones by 13% in the median and were mostly too high, most of all in the magnets Fe and FeSn, at 1.7 and 2.6 times the measured."}, "notes": ["BoltzTraP2 interpolated the bands from 848 irreducible k-points. The sums over the Fermi surface are at 300 K, without spin–orbit coupling. The plasma frequency is Drude's, unscreened. All electrons are taken to have one mean free path λ, which isn't calculated. Correlations that make electrons heavier are left out.", "These figures depend on the U, and this method can leave a real Mott insulator metallic.", "These are the figures of the magnetic order that is given, and can change much with that order.", "Where Ce's 4f states lie at the Fermi level, their correlation can make the real velocity and plasma frequency far lower.", "The remaining notes are on the crystal's structure and ground state.", "r²SCAN+U can choose the wrong magnetic order, or give one to a crystal that really has none."], "caution": "Some of these results are doubtful; see the notes after them.", "values": {"plasma_frequency_eV": 0.27, "rms_fermi_velocity_1e5_m_per_s": 0.27, "resistivity_times_mean_free_path_1e-16_ohm_m2": 190, "lowest_plasma_frequency_eV": 0.07, "highest_plasma_frequency_eV": 0.33, "resistivity_times_mean_free_path_along_best_axis_1e-16_ohm_m2": 129, "resistivity_times_mean_free_path_along_worst_axis_1e-16_ohm_m2": null, "spin_polarisation_of_current_percent": 100}, "structure": {"cell": {"a": 6.17, "b": 10.685, "c": 6.518, "beta": 108.35}, "sites": [["K", "2a", 0, 0, 0], ["K", "4g", 0, 0.3381, 0], ["Ca", "2d", 0, 0.5, 0.5], ["Ce", "4h", 0, 0.1669, 0.5], ["O", "4i", 0.2197, 0, 0.6895], ["O", "8j", 0.2352, 0.3281, 0.6902]], "relaxed_in": "r²SCAN+U (U = 1 eV on Ce)", "starting_structure": "a calculated one from the Alexandria database"}, "ground_state": {"method": "r²SCAN+U", "program": "dft", "energy_above_hull_meV_per_atom": 0, "magnetic_order": "ferromagnetic", "kind_of_order_is_decided_in_this_method": false}, "notes_on_the_results": {"notes": ["The plasma frequency is 0.33 eV along a, 0.32 along b and 0.07 normal to the ab plane, with a root mean square of 0.27.", "The resistivity times λ is 129 × 10⁻¹⁶ Ω m² along a, 132 along b and 2300 normal to the ab plane, with a harmonic mean of 190. A product of over 999 isn't given as a value, since it is only rough, and the k-mesh's noise can make it far too low.", "The mean plasma frequency is 0.27 eV for the majority spin and 0.00 eV for the minority spin, which add in squares. In these sums the two spins have 0.66 and 0.00 states per eV and atom. With one relaxation time, the current's spin polarisation is 100%, in favour of the majority spin.", "A plasma frequency under 0.2 eV may be mostly the k-mesh's noise.", "The remaining notes are on the crystal's structure and ground state.", "The magnetic order is undecided, since the lowest states are too close to rank with confidence.", "The ground state's Fermi level lies about 0.1 eV above a gap of about 2.4 eV, with 1 electron between them for every 12 atoms, and about 0.1 eV below a gap of about 1.0 eV, with 1 hole between them for every 12 atoms.", "The crystal comes out as a metal with its U, which suits insulators: a U favours moments, and an order of charges or orbitals that would open a gap can be missed."]}, "run_times": {"this_property": ["r²SCAN+U single point with band energies, 5 runs (12 atoms, 8×8×8 k-mesh, spin-polarised): from 51 s (bands at 320 k-points) to 3.0 min (bands at 848 k-points) on 16 vCPUs, summing to 8.1 min.", "BoltzTraP2, band interpolation and Boltzmann transport, 3 runs (12 atoms, 2 bands): from 2 s (129 irreducible k-points) to 4 s (848 irreducible k-points) on 4 vCPUs (Intel Xeon), summing to 9 s.", "Together these used 2.2 vCPU-hours."]}}